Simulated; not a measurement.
{"formula": "LaSnBi", "space_group": "Cmcm", "property": "optical response and colour of a metal", "method": {"name": "r²SCAN+rVV10", "program": "dft", "known_error": "In our tests on 21 metals, its reflectance near 633 nm missed the measured one by 4 percentage points in the median, but by 19 to 28 in copper, TiN and AuAl₂, and in an earlier test by 38 in VN."}, "notes": ["The spectrum is that of independent particles, without local fields or spin–orbit coupling. The free electrons' damping isn't calculated, but taken as 0.1 eV. The transitions between bands are smeared by 0.1 eV, and their lifetimes, which would smooth peaks and dips, are left out.", "A reflectance is a flat surface's at normal incidence, and the colour is that of its mirror reflection in daylight. They and ε are means over polarisations. The film is free-standing and has that mean ε, and the sunlight is AM1.5G. The sphere is far smaller than the wavelength, and a value for a range is a mean over photon energy. The dip is the lowest clear local minimum from 390 to 750 nm, and its place is only rough.", "r²SCAN+rVV10 misplaces the f levels of La, so the transitions from or to them are unreliable.", "The lowest plasmon is taken as the first energy at which ε₁ rises through zero with an ε₂ under 2, or under 5 if that zero is sharp. The strongest peak of energy loss can lie far higher. Over 8 eV ε₁ often grazes zero, so the plasmon can be many eV wide, and another zero could have counted. Its energy hasn't been tested against measurement."], "structure": {"cell": {"a": 4.646, "b": 17.955, "c": 4.469}, "sites": [["La", "4c", 0, 0.1041, 0.25], ["Sn", "4c", 0, 0.4478, 0.25], ["Bi", "4c", 0, 0.749, 0.25]], "relaxed_in": "r²SCAN+rVV10", "starting_structure": "a calculated one from the Alexandria database"}, "values": {"unscreened_plasma_energy_of_free_electrons_eV": 4.65, "least_unscreened_plasma_energy_over_polarisations_eV": 1.85, "polarisation_of_plasmon_and_onset": "along a", "lowest_plasmon_eV": 13.19, "interband_onset_eV": null, "reflectance_percent": {"450 nm": 48, "550 nm": 47, "633 nm": 51, "650 nm": 52}, "permittivity_at_633_nm": {"ε1": 0.99, "ε2": 13}, "dip_in_reflectance": {"wavelength_nm": 520, "reflectance_percent": 46}, "interband_ε2": {"0.5 eV": 62, "0.75 eV": 31, "1 eV": 23, "1.25 eV": 19, "1.5 eV": 16, "2 eV": 13, "3 eV": 15, "5 eV": 8.8}, "colour_CIELAB": {"L*": 74, "a*": 3, "b*": -1, "C*": 3}, "sunlight_absorbed_by_an_opaque_piece_percent": 42, "daylight_through_a_10_nm_film_percent": 31, "width_of_hyperbolic_range_eV": 0.0, "absorption_of_a_small_sphere_in_water_um2_per_um3": {"400 to 700 nm": 17, "700 to 1350 nm": 5.6}, "mean_interband_ε2_from_800_to_2500_nm": 27}, "ground_state": {"method": "r²SCAN+rVV10", "program": "dft", "energy_above_hull_meV_per_atom": 5, "magnetic_order": "none"}, "notes_on_the_results": {"notes": ["The free electrons' plasma energy is 4.65 eV (5.8 along a, 1.9 along b and 5.3 along c). The plasmon is given for light polarised along a, where the crystal conducts best. That polarisation's ε₁ first rises through zero at 2.38 eV, but with an ε₂ of 12 that is too damped to count as a plasmon. The lowest zero that is sharp, or has little loss, is the plasmon at 13.19 eV.", "For light polarised along a, the ε₂ of the transitions between bands is already over 1 at 0.3 eV, the lowest energy that is looked at, so no onset is given. A clear window, in which it stays under 1 just above the plasmon, is looked for only where the plasmon lies under 5 eV.", "At 633 nm, by axis, ε is −2.6 + 10i along a, 11 + 18i along b and −5.6 + 12i along c. Depending on the polarisation, it reflects 49% along a, 46% along b and 57% along c, a contrast of 10 points by the unrounded values.", "The absorption of a small sphere of it in water has no strong, clear peak between 0.5 and 5 eV, but rises to 61 μm² per μm³ by 5 eV. The sphere's plasmon needs ε₁ near −3.5 and a small ε₂.", "From 0.3 eV, the lowest energy that is looked at, to 2.38 eV, ε₁ is negative for one polarisation and positive for another, and that is the widest of several such stretches. But to count as hyperbolic it has to be larger in size than ε₂ in both, and no such range is 0.05 eV wide. Within that stretch it comes nearest at 1.11 eV, where ε is −27 + 24i along a, 17 + 19i along b and −28 + 22i along c."]}, "run_times": {"this_property": ["r²SCAN+rVV10 single point with independent-particle optics (6 atoms, 320 k-points, 160-point k-mesh for the optics, 117 bands, k·p interpolation between the k-points): 78 s on 4 vCPUs (AMD EPYC)."]}}